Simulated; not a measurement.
{"formula": "SrIn2PaI8", "space_group": "P2/m", "property": "magnetic ordering temperature, exchange couplings and magnons", "method": {"name": "r²SCAN+rVV10 fit to collinear orders' energies, with a classical Monte Carlo", "program": "The DFT code and UppASD 6.0.2", "known_error": "Our tests had too few crystals with such spins to give its error."}, "notes": ["These values belong to the calculated collinear order, which may well not be the real one, and another order would have others.", "The couplings are from the energies of collinear orders, with the relaxed crystal held. 12 runs were made, in cells of up to 24 atoms. The k-meshes have 12 points.", "The Curie–Weiss temperature is much rougher than an ordering temperature, and can have the wrong sign where couplings compete.", "With the same couplings, quantum spins S would have mean-field and Curie–Weiss temperatures (S + 1)/S times as large as these classical ones.", "The remaining notes are on the crystal's structure and ground state.", "Few compounds of Pa have been made, so a missing competing phase is likelier than usual.", "A partly filled 5f shell has several states in r²SCAN, and a calculation can end in one that is up to 0.1 eV per atom above the lowest, with another gap and another ranking of the magnetic orders.", "r²SCAN puts the filled 5f levels of protactinium too high and the empty ones too low, so the real gap may be much wider than r²SCAN's, as it was by 1.5 to 2 eV in our tests of three dioxides.", "With spin–orbit coupling a gap in r²SCAN+rVV10 is usually too narrow, so it needn't be nearer the real one than the gap without.", "r²SCAN+rVV10 can choose the wrong magnetic order, or give one to a crystal that really has none."], "caution": "Some of these results are doubtful; see the notes after them.", "values": {"neel_temperature_K": null}, "structure": {"cell": {"a": 7.422, "b": 9.342, "c": 7.954, "beta": 91}, "sites": [["Sr", "1a", 0, 0, 0], ["In", "2l", 0.5, 0.2474, 0.5], ["Pa", "1b", 0, 0.5, 0], ["I", "2m", 0.2424, 0, 0.3423], ["I", "2n", 0.203, 0.5, 0.3263], ["I", "4o", 0.2511, 0.2672, 0.8649]], "relaxed_in": "r²SCAN+rVV10", "starting_structure": "a calculated one from the Alexandria database"}, "ground_state": {"method": "r²SCAN+rVV10", "program": "dft", "energy_above_hull_meV_per_atom": 71, "magnetic_order": "antiferromagnetic", "kind_of_order_is_decided_in_this_method": false}, "notes_on_the_results": {"notes": ["The fit is too poor for any of the figures below to be given as a value. Such a misfit comes from couplings of more than two spins, from orbitals that are filled differently in different orders, or from longer couplings than could be fitted.", "They are fitted to E = −Σ J e·e over pairs of unit vectors, so a positive J favours parallel spins. There are 3 couplings, out to 9.3 Å, which take in those of longer bonds. Of the couplings, 1 is too small to tell from none, and taken as none. The fit misses the energies by 0.10 meV per spin, where those energies span 0.43 meV per spin. The spins are Pa 1.0 μB, by the orders' net moments. Spin–orbit coupling is left out, and the functional describes the f moments of Pa badly, so what follows may be far from the truth.", "The chief couplings in meV, each with the first atom's number of such neighbours and how their spins lie: Pa–Pa −0.11 (2 at 7.42 Å, opposed), −0.10 (2 at 7.95 Å, parallel).", "All of one atom's couplings add up to: Pa +0.02 meV. In such a sum each counts as positive where it favours this order. In the model, parallel spins lie 0.22 meV per spin above this order, with the structure held.", "Cooled in UppASD, the model ends in a spiral or canted state, 0.20 meV per spin below this order. That gain is 95.2% of the cooled state's energy. In that state the Pa–Pa pairs at 7.95 Å that are parallel in this order have a mean cosine of −1.00.", "In a classical Monte Carlo (UppASD) the cooled state orders at 0.70 K, against 1.6 K in mean field. That state isn't the collinear order that was calculated. In one direction its order has next to no stiffness, since its layers or chains are hardly coupled or since couplings cancel, and a lone layer or chain of such spins never quite orders. So the Monte Carlo's figure is only an estimate: the temperature at which the order spreads across the finite sample that was simulated, or across one of its layers. Whether and where the real crystal orders would depend on its anisotropy and on quantum fluctuations, which are left out. The Curie–Weiss temperature is −1.6 K for these classical spins.", "The remaining notes are on the crystal's structure and ground state.", "The ground state's moments on protactinium are the spins alone, without the orbital moments that spin–orbit coupling brings. The real moments on protactinium, and their order, may be quite different, or they may vanish.", "The magnetic order is undecided, since the lowest states are too close to rank with confidence. The spins lie 7.4 Å or more apart and hardly couple, so they would be paramagnetic at all but the lowest temperatures.", "The gap depends on the order: in r²SCAN+rVV10 and on the same k-points, another state, with a net moment of 1.0 μB per formula unit, has a gap that is 0.06 eV narrower.", "The ground state's band edges weren't searched for again with spin–orbit coupling, so its gap with that may be too wide."]}, "run_times": {"this_property": ["r²SCAN+rVV10 single point, 12 runs (24 atoms, 12 k-points, spin-polarised): 20 to 43 s each on 16 vCPUs (Intel Xeon), summing to 5.5 min.", "UppASD, classical Heisenberg Monte Carlo temperature scan with the model's ground state (2 spins and 4 couplings per cell, supercells of some thousands of spins): 3.3 min on 16 vCPUs (AMD EPYC).", "Together these used 2.4 vCPU-hours."]}}